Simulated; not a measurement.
{"formula": "BaCuP2O7", "space_group": "P-1", "property": "phonon spectrum", "method": {"name": "harmonic phonons by finite displacements in r²SCAN", "program": "The DFT code for the forces and phonopy 4.13 for the interpolation, with our own scripts for the force constants and sums", "known_error": "In our tests of r²SCAN on magnetic insulators, mostly with a U, the highest optical frequency at Γ, without any longitudinal shift, was typically 1% from the measured one and at worst 35% (17 crystals), and the entropy, which lacks the spins' part, up to 22% too low (4)."}, "notes": ["The force constants are from frozen waves at 12 distinct wavevectors, on a superlattice that is at least 15 Å across.", "The LO–TO splitting is from Born charges and ε∞ found by perturbation theory with PBEsol+U, on the crystal as relaxed in PBEsol+U, with a U of 7 eV on Cu, so the longitudinal modes and the highest frequency are less sure than the rest.", "The optical frequencies at Γ are without the shift of the longitudinal modes.", "The sums over the modes are given whether or not the crystal survives to each temperature, and leave out anharmonicity, thermal expansion and the spins' part.", "An instability between the calculated wavevectors could be missed, as could a weak one to a uniform strain.", "The Debye temperature is that of a Debye spectrum with the same mean frequency, and can lie far from the usual one, which rests on the sound waves.", "The dispersion's lines are in the reciprocal axes of the conventional cell, and run from Γ up to the wave that doubles the primitive cell. A point with * is interpolated, which is least sure for the lowest branches, and can make a real mode imaginary. At ζ = 0 the longitudinal modes have their shift for that direction.", "Wavevectors q are in the reciprocal axes of the conventional cell.", "The remaining notes are on the crystal's structure and ground state.", "r²SCAN can choose the wrong magnetic order, or give one to a crystal that really has none."], "caution": "The crystal's structure or ground state is in some doubt; see the notes after the results.", "structure": {"cell": {"a": 5.225, "b": 7.424, "c": 7.598, "alpha": 103.07, "beta": 91.39, "gamma": 95.76}, "sites": [["Ba", "2i", 0.1943, 0.2764, 0.4267], ["Cu", "2i", 0.18, 0.1441, 0.9017], ["P", "2i", 0.2886, 0.6885, 0.902], ["P", "2i", 0.3108, 0.7662, 0.283], ["O", "2i", 0.0874, 0.888, 0.295], ["O", "2i", 0.0911, 0.8326, 0.9163], ["O", "2i", 0.2183, 0.5234, 0.75], ["O", "2i", 0.274, 0.6205, 0.0898], ["O", "2i", 0.2986, 0.6563, 0.4275], ["O", "2i", 0.4279, 0.1189, 0.711], ["O", "2i", 0.4365, 0.2191, 0.1012]], "relaxed_in": "r²SCAN", "starting_structure": "a measured one from the Crystallography Open Database"}, "values": {"has_imaginary_modes": false, "highest_frequency_cm-1": 1245, "optical_frequencies_at_gamma_cm-1": [60, 71, 71, 92, 93, 104, 117, 119, 119, 132, 135, 141, 146, 161, 166, 171, 182, 189, 208, 232, 232, 256, 261, 276, 290, 306, 318, 344, 344, 353, 361, 370, 375, 471, 474, 490, 492, 495, 495, 514, 521, 556, 568, 572, 579, 624, 624, 762, 779, 897, 898, 965, 968, 990, 1012, 1023, 1027, 1040, 1047, 1131, 1136, 1202, 1214], "highest_longitudinal_frequency_at_gamma_cm-1": 1245, "frequencies_at_zone_boundary_cm-1": {"q = (0, 1/2, 0)": [34, 50, 51, 57, 71, 86, 94, 95, 103, 107, 119, 123, 130, 142, 145, 148, 157, 166, 184, 184, 201, 212, 230, 235, 256, 257, 283, 288, 310, 313, 346, 348, 352, 354, 369, 373, 473, 473, 491, 492, 497, 500, 517, 521, 558, 567, 575, 578, 622, 625, 777, 777, 893, 900, 966, 973, 1006, 1010, 1024, 1026, 1043, 1048, 1135, 1140, 1213, 1242], "q = (0, 0, 1/2)": [42, 50, 66, 67, 83, 89, 91, 104, 104, 109, 121, 126, 130, 133, 139, 142, 161, 169, 172, 182, 192, 214, 231, 233, 262, 264, 273, 289, 305, 315, 334, 348, 357, 359, 371, 372, 476, 478, 487, 492, 496, 498, 515, 522, 556, 568, 579, 617, 623, 624, 763, 778, 898, 923, 969, 974, 992, 1012, 1024, 1025, 1040, 1047, 1144, 1150, 1214, 1224], "q = (0, 1/2, 1/2)": [55, 60, 63, 78, 82, 87, 89, 92, 107, 118, 120, 123, 129, 138, 146, 147, 155, 164, 176, 187, 193, 217, 229, 235, 259, 268, 281, 282, 307, 311, 331, 339, 353, 357, 370, 371, 476, 476, 491, 492, 493, 502, 517, 521, 558, 567, 579, 608, 622, 623, 765, 778, 905, 905, 968, 974, 1002, 1008, 1022, 1026, 1041, 1048, 1137, 1184, 1191, 1223], "q = (1/2, 0, 0)": [59, 66, 71, 82, 85, 91, 102, 103, 109, 114, 125, 134, 136, 140, 163, 169, 182, 190, 200, 205, 224, 224, 231, 232, 271, 274, 284, 289, 302, 311, 331, 334, 338, 343, 411, 415, 468, 469, 482, 493, 505, 506, 527, 531, 552, 557, 573, 577, 617, 618, 767, 770, 887, 887, 960, 962, 1003, 1004, 1039, 1046, 1095, 1124, 1125, 1142, 1195, 1204], "q = (1/2, 0, 1/2)": [60, 60, 83, 85, 86, 92, 101, 111, 117, 120, 122, 132, 133, 136, 166, 170, 180, 187, 203, 205, 219, 220, 227, 233, 269, 277, 288, 293, 306, 312, 330, 334, 336, 342, 413, 413, 467, 469, 481, 487, 495, 497, 536, 541, 553, 566, 573, 577, 616, 616, 766, 769, 888, 891, 961, 965, 1001, 1002, 1043, 1048, 1095, 1126, 1129, 1136, 1190, 1201], "q = (1/2, 1/2, 1/2)": [68, 72, 78, 89, 90, 97, 102, 104, 118, 123, 124, 129, 134, 139, 168, 171, 181, 185, 199, 209, 214, 222, 227, 230, 268, 283, 286, 288, 308, 312, 328, 332, 337, 339, 412, 416, 465, 468, 482, 488, 493, 500, 536, 540, 554, 567, 570, 575, 616, 617, 768, 768, 886, 890, 962, 964, 991, 1008, 1044, 1052, 1098, 1121, 1130, 1137, 1196, 1197], "q = (1/2, 1/2, 0)": [70, 72, 73, 80, 95, 95, 101, 104, 119, 120, 123, 129, 132, 142, 163, 166, 183, 190, 197, 208, 219, 228, 230, 231, 270, 277, 286, 288, 303, 306, 328, 334, 339, 345, 412, 414, 464, 471, 481, 492, 499, 507, 527, 531, 554, 558, 572, 574, 617, 618, 767, 772, 886, 887, 960, 961, 991, 1010, 1044, 1045, 1093, 1122, 1131, 1136, 1198, 1206]}, "dispersion_cm-1": {"(ζ, 0, 0)": {"ζ = 0": [0, 0, 0, 60, 71, 73, 92, 104, 105, 117, 119, 120, 132, 139, 141, 146, 161, 166, 171, 182, 189, 209, 232, 236, 256, 261, 276, 291, 318, 336, 344, 353, 360, 362, 370, 375, 471, 474, 490, 492, 495, 495, 514, 521, 568, 572, 573, 579, 624, 624, 762, 779, 897, 898, 968, 968, 1001, 1012, 1024, 1027, 1047, 1123, 1131, 1140, 1211, 1214], "ζ = 1/4*": [35, 47, 69, 74, 78, 93, 96, 104, 113, 118, 128, 132, 134, 139, 154, 158, 162, 173, 191, 199, 205, 208, 232, 235, 254, 263, 276, 285, 314, 323, 338, 340, 352, 355, 395, 398, 470, 473, 485, 493, 499, 501, 520, 524, 564, 569, 570, 575, 620, 621, 763, 776, 891, 892, 963, 966, 996, 1020, 1030, 1034, 1072, 1124, 1129, 1143, 1204, 1207], "ζ = 1/2": [59, 66, 71, 82, 85, 91, 102, 103, 109, 114, 125, 134, 136, 140, 163, 169, 182, 190, 200, 205, 224, 224, 231, 232, 271, 274, 284, 289, 302, 311, 331, 334, 338, 343, 411, 415, 468, 469, 482, 493, 505, 506, 527, 531, 552, 557, 573, 577, 617, 618, 767, 770, 887, 887, 960, 962, 1003, 1004, 1039, 1046, 1095, 1124, 1125, 1142, 1195, 1204]}, "(0, ζ, 0)": {"ζ = 0": [0, 0, 0, 60, 71, 82, 92, 97, 104, 117, 119, 119, 132, 135, 141, 148, 161, 171, 182, 189, 208, 211, 232, 232, 257, 261, 276, 293, 306, 318, 344, 345, 353, 361, 369, 375, 471, 475, 492, 495, 495, 499, 514, 523, 557, 568, 574, 579, 624, 624, 774, 779, 897, 898, 968, 969, 1002, 1012, 1026, 1027, 1043, 1047, 1131, 1143, 1214, 1239], "ζ = 1/4*": [25, 29, 46, 58, 69, 80, 95, 96, 105, 111, 118, 121, 131, 141, 143, 146, 159, 169, 183, 186, 206, 210, 231, 234, 256, 259, 279, 292, 308, 316, 344, 349, 352, 358, 369, 374, 471, 474, 492, 492, 497, 499, 515, 522, 558, 567, 575, 578, 623, 625, 775, 778, 894, 900, 967, 971, 1004, 1011, 1025, 1026, 1043, 1047, 1132, 1142, 1214, 1240], "ζ = 1/2": [34, 50, 51, 57, 71, 86, 94, 95, 103, 107, 119, 123, 130, 142, 145, 148, 157, 166, 184, 184, 201, 212, 230, 235, 256, 257, 283, 288, 310, 313, 346, 348, 352, 354, 369, 373, 473, 473, 491, 492, 497, 500, 517, 521, 558, 567, 575, 578, 622, 625, 777, 777, 893, 900, 966, 973, 1006, 1010, 1024, 1026, 1043, 1048, 1135, 1140, 1213, 1242]}, "(0, 0, ζ)": {"ζ = 0": [0, 0, 0, 60, 71, 72, 92, 94, 104, 117, 119, 119, 132, 136, 141, 159, 165, 171, 182, 182, 189, 210, 232, 232, 261, 265, 276, 290, 306, 318, 344, 344, 353, 361, 369, 375, 471, 477, 490, 492, 495, 496, 514, 522, 557, 568, 579, 613, 624, 625, 762, 779, 898, 923, 968, 973, 990, 1012, 1023, 1027, 1040, 1047, 1131, 1155, 1214, 1227], "ζ = 1/4*": [26, 30, 60, 64, 77, 79, 90, 97, 101, 109, 120, 124, 129, 136, 140, 158, 166, 171, 172, 182, 190, 212, 231, 232, 262, 265, 274, 289, 305, 316, 337, 349, 353, 360, 370, 374, 473, 477, 489, 492, 496, 497, 515, 522, 556, 568, 579, 615, 623, 624, 763, 779, 898, 923, 968, 974, 991, 1012, 1024, 1026, 1040, 1047, 1136, 1154, 1214, 1225], "ζ = 1/2": [42, 50, 66, 67, 83, 89, 91, 104, 104, 109, 121, 126, 130, 133, 139, 142, 161, 169, 172, 182, 192, 214, 231, 233, 262, 264, 273, 289, 305, 315, 334, 348, 357, 359, 371, 372, 476, 478, 487, 492, 496, 498, 515, 522, 556, 568, 579, 617, 623, 624, 763, 778, 898, 923, 969, 974, 992, 1012, 1024, 1025, 1040, 1047, 1144, 1150, 1214, 1224]}}, "density_of_states": {"bin_width_cm-1": 100, "percent_of_modes": [10, 20, 13, 11, 9, 10, 3, 3, 2, 5, 7, 5, 2]}, "mean_frequency_cm-1": 468, "mean_frequency_by_element_cm-1": {"Ba": 97, "Cu": 203, "P": 634, "O": 511}, "debye_temperature_of_the_mean_frequency_K": 897, "widest_gap_cm-1": 137, "branch_groups": [{"branches": 24, "range_cm-1": [0, 239], "kinetic_energy_percent": {"O": 46, "Ba": 25, "Cu": 18, "P": 12}}, {"branches": 4, "range_cm-1": [250, 293], "kinetic_energy_percent": {"O": 70, "Cu": 19, "P": 11}}, {"branches": 6, "range_cm-1": [301, 362], "kinetic_energy_percent": {"O": 79, "P": 10, "Cu": 10}}, {"branches": 2, "range_cm-1": [369, 416], "kinetic_energy_percent": {"O": 82}}, {"branches": 6, "range_cm-1": [464, 507], "kinetic_energy_percent": {"O": 82, "P": 16}}, {"branches": 2, "range_cm-1": [514, 541], "kinetic_energy_percent": {"O": 73, "P": 25}}, {"branches": 6, "range_cm-1": [552, 625], "kinetic_energy_percent": {"O": 76, "P": 22}}, {"branches": 2, "range_cm-1": [762, 779], "kinetic_energy_percent": {"O": 58, "P": 42}}, {"branches": 2, "range_cm-1": [885, 925], "kinetic_energy_percent": {"O": 77, "P": 23}}, {"branches": 2, "range_cm-1": [960, 976], "kinetic_energy_percent": {"O": 94}}, {"branches": 10, "range_cm-1": [987, 1245], "kinetic_energy_percent": {"O": 62, "P": 38}}], "zero_point_energy_meV_per_atom": 87.0, "vibrational_free_energy_meV_per_atom": {"50 K": 87, "100 K": 85, "200 K": 75, "298 K": 59, "600 K": -22, "1000 K": -181}, "vibrational_entropy_J_per_K_mol_atoms": {"50 K": 1.7, "100 K": 5.4, "200 K": 12.6, "298 K": 18.6, "600 K": 32.2, "1000 K": 43.8}, "isochoric_heat_capacity_J_per_K_mol_atoms": {"50 K": 3.4, "100 K": 7.7, "200 K": 13.3, "298 K": 16.7, "600 K": 21.7, "1000 K": 23.6}, "isochoric_specific_heat_at_298_K_J_per_g_K": 0.49, "mean_on_site_force_constant_N_per_m": {"Ba": 92, "Cu": 203, "P": 1000, "O": 349}, "rms_displacement_along_one_axis_at_298_K_Å": {"Ba": 0.094, "Cu": 0.087, "P": 0.079, "O": 0.102}, "rms_displacement_along_one_axis_at_0_K_Å": {"Ba": 0.038, "Cu": 0.042, "P": 0.042, "O": 0.06}, "rms_displacement_by_axis_at_298_K_Å": {"Ba": {"a": 0.095, "b": 0.101, "c": 0.088}, "Cu": {"a": 0.071, "b": 0.107, "c": 0.081}, "P": {"a": 0.072, "b": 0.092, "c": 0.073}, "O": {"a": 0.098, "b": 0.116, "c": 0.093}}}, "ground_state": {"method": "r²SCAN", "program": "dft", "energy_above_hull_meV_per_atom": 0, "magnetic_order": "antiferromagnetic"}, "notes_on_the_results": {"notes": ["The zone's boundary is listed only where a wave doubles the cell. The softest mode there has 49% of its kinetic energy on Ba, 24% on O, 14% on P and 13% on Cu, and moves the atoms mostly along a. Ba moves furthest.", "The forces are those of its calculated antiferromagnetic order at 0 K.", "The remaining notes are on the crystal's structure and ground state.", "Without a U, the gap in r²SCAN of a compound with moments on an open d shell can be several times too narrow."]}, "run_times": {"this_property": ["r²SCAN single point, 430 runs (spin-polarised): from 28 s (44 atoms, 4×4×4 k-mesh) to 5.0 min (88 atoms, 32 k-points) on 16 vCPUs, summing to 11 h.", "PBEsol+U single point, 3 runs (44 atoms, spin-polarised): from 12 s (18 k-points) to 58 s (80 k-points) on 16 vCPUs (AMD EPYC), summing to 85 s.", "PBEsol+U search for the lowest filling of the orbitals (44 atoms, 8 k-points, spin-polarised, light settings): 83 s on 4 vCPUs (Intel Xeon).", "PBEsol+U relaxation (44 atoms, 18 k-points, spin-polarised, 6 steps): 24 s on 16 vCPUs (AMD EPYC).", "PBEsol+U single point with band energies, 2 runs (44 atoms, 80 k-points, spin-polarised): 66 s (bands at 30 k-points) and 2.4 min (bands at 76 k-points) on 16 vCPUs (AMD EPYC).", "PBEsol+U DFPT permittivity and Born charges with their ground state (44 atoms, 36 k-points, 4×4×4 k-mesh for the field's response in a reduced basis, spin-polarised): 11 min on 32 vCPUs (AMD EPYC).", "phonopy, phonon spectrum and thermal properties from given force constants (22 atoms): 32 s on 4 vCPUs (Intel Xeon).", "phonopy, phonon density of states from given force constants (22 atoms): 12 s on 4 vCPUs (Intel Xeon).", "phonopy, phonon dispersion from given force constants (22 atoms): 2 s on 4 vCPUs (Intel Xeon).", "Together these used 191 vCPU-hours."]}}